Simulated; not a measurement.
{"molecule": "TiCp(NH2)2", "what": "How diamido(cyclopentadienyl)titanium ionises, takes up an electron and breaks into ions, in the gas", "formula": "C5H9N2Ti", "ligands": {"Cp": "cyclopentadienyl", "NH2": "amido"}, "about": "Each species is calculated as one molecule in vacuum, in its lowest form found. Molecules are chosen to fill series, and some have never been made.", "series": ["The ions of MCp(NH2)2, in the gas", "The ions of Ti(NH2)2X, in the gas", "The ions of TiCpX2, in the gas", "The ions of TiCp(NH2)ₙ, in the gas", "Ions by the loss of Cp from MCp(NH2)2, in the gas", "Ions by the loss of X from Ti(NH2)2X, in the gas", "Ions by the loss of Cp from TiCpX2, in the gas", "Ions by the loss of Cp from TiCp(NH2)ₙ, in the gas", "Ions by the loss of NH2 from MCp(NH2)2, in the gas", "Ions by the loss of NH2 from Ti(NH2)2X, in the gas", "Ions by the loss of X from TiCpX2, in the gas", "Ions by the loss of NH2 from TiCp(NH2)ₙ, in the gas"], "method": {"program": "PySCF 2.15.1, with density fitting. Our own code converges most of its orbitals, by direct minimisation, moves the atoms, and does some of its sums in a faster order.", "structures": "Relaxed in ωB97X-D3(BJ) and def2-TZVP (def2-SVP on C and H past 12 atoms), with core potentials beyond Kr, and with diffuse s and p functions for an anion. Differences of its forces gave the harmonic vibrations. Hirshfeld's charges and spins rest on spherical, spin-restricted Hartree–Fock atoms in their ground configurations, with fractional fillings.", "search": "A neutral's shapes, conformers and spins were searched with the learned potential OrbMol-v2, and then with DFT. Each ion was relaxed in its likely spins, first in def2-SVP, from the neutral's structure, from forms that the potential proposed and, with up to 8 atoms, from stretched and bent ones. It's the lowest form that any start reached, even if its bonds changed. Other isomers weren't searched for, and may lie lower.", "energies": "Differences of single points on those structures, with all electrons and scalar relativity (X2C), in x2c-TZVPPall with diffuse s, p and d functions (on H, x2c-TZVPall with a diffuse s). Each electronic state is the lowest found in ωB97X-D3(BJ), and the other methods start from it. Open shells are unrestricted, and so is a singlet where that was found to lower it. The main method is ωB97M-V, whose VV10 term is added after convergence, and B2GP-PLYP is a double hybrid. Each species has the spin that is lowest in ωB97M-V, unless all three other functionals put another lower. PBE0, and r²SCAN more so, tend to spread a hole or an extra electron too widely, which makes such ions too stable. An anion counts only if it holds its electron, in ωB97M-V and at its own structure, since the energy of one that doesn't depends on the basis.", "CCSD(T)": "On BHandHLYP's determinant of the same state, in x2c-QZVPPall with diffuse s to f functions (on H, x2c-TZVPPall with diffuse s and p). The empty orbitals are cut to the natural ones with fillings over about 10⁻⁴, and MP2 adds the rest. The valence is correlated, with the outer core of groups 1 to 12 and the filled d shell of groups 13 and 14. It isn't extrapolated to a complete basis.", "shared_terms": "Every method's value includes the same spin–orbit shift, from two-component X2C with Boettger's screening, in a split-valence basis, with 30% exact and 70% non-collinear Slater exchange, whose spin part is scaled where a transition metal's spin would otherwise change. In tests that scaling itself lowered a state by up to 0.14 eV (2% of an ionisation energy), and which states had it isn't recorded. The shift can also miss much of a degenerate level's lowering, which matters most in small radicals of heavy metals. Adiabatic values and thresholds are for 0 K, with the same unscaled zero-point energies. Vertical ones have none. An affinity is positive where the anion lies below the neutral.", "neutrals_whose_search_was_refined_in_PBE0-D3(BJ)_in_dft": ["TiCp(NH2)2", "Cp", "NH2"]}, "checks_against_measurements": ["On 24 measured vertical ionisation energies of transition metals' compounds (d⁰ and d¹⁰ halides and oxides, metallocenes and two carbonyls), ωB97M-V is off by a mean of 0.22 eV (2.3%), which passes the limit of 5% that was set beforehand, as do its trends. It had no case like this one, so this counts as unchecked.", "On 23 measured adiabatic ionisation energies of transition metals' compounds (small oxides, carbonyls, Cp compounds and three monofluorides), ωB97M-V is off by a mean of 0.22 eV (2.9%), which passes the limit of 5% that was set beforehand, as do its trends. It had no case like this one, so this counts as unchecked.", "On 36 measured adiabatic electron affinities of transition metals' compounds (mostly oxides and carbonyls, with only two halides), ωB97M-V is off by a mean of 0.20 eV (9.8%), which passes the limit of 12% that was set beforehand, as do its trends. It had no case like this one, so this counts as unchecked.", "On 14 measured vertical detachment energies (two thirds of them of metal halides' closed-shell anions), ωB97M-V is off by a mean of 0.13 eV (2.7%), but that is too few to judge. It gave no value for 1 more. Its mean signed error is -2.0%, and its largest is 0.22 eV. Its differences between related molecules are 17% off, and 5 of the 5 that are clearly not zero have the right sign. The other methods' mean errors are PBE0-D3(BJ) 11.1% on 14, r²SCAN-D4 15.0% on 14, B2GP-PLYP-D3(BJ) 5.4% on 14, CCSD(T) 1.2% on 14.", "On 16 measured thresholds of dissociative ionisation (of halomethanes, three hydrides and three carbonyls), ωB97M-V is off by a mean of 0.25 eV (2.1%), which passes the limit of 3% that was set beforehand, as do its trends. It had no case like this one, so this counts as unchecked.", "Vertical affinities and the other thresholds have no check of their own."], "check_of_the_search": "120 of these molecules, of up to 25 atoms, were drawn at random and calculated again from other starts, with twice the search. Of 63 main-group ones, 59 kept their ionisation energies and adiabatic affinity within 0.05 eV (about 0.5% of an ionisation energy), and in 1 a value changed by over 0.2 eV or only one search found the ion. Of 57 with a transition metal, 54 kept their ionisation energies and adiabatic affinity within 0.05 eV (about 0.5% of an ionisation energy), and in none a value changed by over 0.2 eV or only one search found the ion.", "check_in_a_second_code": "Psi4 1.11 repeated ωB97M-V's single points for 56 small molecules drawn at random, from its own first guess and with no search for the electronic state. Of 99 adiabatic ionisation energies and affinities, 88 agree within 0.02 eV (about 0.2% of an ionisation energy, or 1% of an affinity), and 9 differ by over 0.1 eV. In 8 of those Psi4's total energies are the higher, as they would be if it stopped in a higher state. The median difference is 0.3 meV. ", "doubts": ["Some of these results are doubtful; see the notes after them."], "ionisation": {"vertical_ionisation_energy": {"eV": {"ωB97M-V": 6.46, "PBE0-D3(BJ)": 6.33, "r²SCAN-D4": 6.12, "B2GP-PLYP-D3(BJ)": 6.07, "CCSD(T)": 6.2}, "agreement": "They agree on its sign, and span 0.39 eV (6% of ωB97M-V's).", "of_which_eV": {"spin–orbit": 0.0}}, "adiabatic_ionisation_energy": {"eV": {"ωB97M-V": 6.36, "PBE0-D3(BJ)": 6.23, "r²SCAN-D4": 6.07, "B2GP-PLYP-D3(BJ)": 6.04, "CCSD(T)": 6.14}, "agreement": "They agree on its sign, and span 0.32 eV (5% of ωB97M-V's).", "of_which_eV": {"zero-point": 0.06, "spin–orbit": 0.0}}, "the_ion's_relaxation_from_the_neutral's_structure_in_ωB97M-V_eV": -0.16, "the_orbital_that_is_emptied_in_ωB97M-V": {"percent_on": {"Ti 3d": 86, "Ti 4s": 6}, "rms_radius_Å": 1.2, "without_that_electron_it_is_a": "singlet"}}, "attachment": {"adiabatic_electron_affinity": {"eV": {"ωB97M-V": 0.0, "PBE0-D3(BJ)": -0.03, "r²SCAN-D4": 0.0, "B2GP-PLYP-D3(BJ)": -0.11, "CCSD(T)": -0.09}, "agreement": "They leave its sign open, as one is within 0.05 eV of zero, and span 0.11 eV.", "of_which_eV": {"zero-point": 0.1, "spin–orbit": 0.0}}, "anion's_vertical_detachment_energy": {"eV": {"ωB97M-V": 0.32, "PBE0-D3(BJ)": 0.31, "r²SCAN-D4": 0.31, "B2GP-PLYP-D3(BJ)": 0.2, "CCSD(T)": 0.25}, "agreement": "They agree on its sign, and span 0.12 eV (38% of ωB97M-V's).", "of_which_eV": {"spin–orbit": 0.0}}, "the_extra_electron's_orbital_in_the_relaxed_anion_in_ωB97M-V": {"percent_on": {"Ti 3d": 83, "C 2p": 7}, "rms_radius_Å": 1.4, "without_that_electron_it_is_a": "doublet"}, "notes": ["At the neutral's structure, TiCp(NH2)2⁻ isn't bound in these calculations, so no vertical affinity is given."]}, "breaking": {"a_threshold_is": "The least energy that an electron has to bring, for two parts at rest in their lowest forms. An ion can appear later than that, since no barrier or rate of breaking is calculated, and attachment happens only at the molecule's resonances, which aren't calculated either. A negative threshold means that the step gives out energy. To break a bond into neutrals or an ion pair, an electron usually has to excite the molecule first, which can take several eV more than the energy given. Only the breaks that are listed were calculated, and another, such as one within a ligand or the loss of H2 or HX, may need less.", "breaks": [{"parts": [{"species": "Ti(NH2)2", "name": "diamidotitanium", "spins": {"Ti(NH2)2": "triplet", "Ti(NH2)2⁺": "doublet", "Ti(NH2)2⁻": "doublet"}, "in_ωB97M-V_eV": {"adiabatic ionisation energy": 6.32, "adiabatic electron affinity": 0.42}}, {"species": "Cp", "name": "cyclopentadienyl radical", "spins": {"Cp": "doublet", "Cp⁺": "triplet", "Cp⁻": "singlet"}, "in_ωB97M-V_eV": {"adiabatic ionisation energy": 8.32, "adiabatic electron affinity": 1.78}}], "thresholds": [{"bond dissociation energy at 0 K": "TiCp(NH2)2 → Ti(NH2)2 + Cp", "eV": {"ωB97M-V": 4.21, "PBE0-D3(BJ)": 4.14, "r²SCAN-D4": 4.1, "B2GP-PLYP-D3(BJ)": 4.35, "CCSD(T)": 4.5}, "agreement": "They agree on its sign, and span 0.40 eV (10% of ωB97M-V's).", "of_which_eV": {"zero-point": -0.21, "spin–orbit": 0.0}}, {"dissociative ionisation": "e⁻ + TiCp(NH2)2 → Ti(NH2)2⁺ + Cp + 2 e⁻", "eV": {"ωB97M-V": 10.54, "PBE0-D3(BJ)": 10.48, "r²SCAN-D4": 10.45, "B2GP-PLYP-D3(BJ)": 10.69, "CCSD(T)": 10.89}, "agreement": "They agree on its sign, and span 0.44 eV (4% of ωB97M-V's).", "of_which_eV": {"zero-point": -0.16, "spin–orbit": 0.0}, "dissociation_energy_of_TiCp(NH2)2⁺_into_these_in_ωB97M-V_eV": 4.17}, {"dissociative ionisation": "e⁻ + TiCp(NH2)2 → Ti(NH2)2 + Cp⁺ + 2 e⁻", "eV": {"ωB97M-V": 12.53, "PBE0-D3(BJ)": 12.38, "r²SCAN-D4": 12.29, "B2GP-PLYP-D3(BJ)": 12.53, "CCSD(T)": 12.89}, "agreement": "They agree on its sign, and span 0.60 eV (5% of ωB97M-V's).", "of_which_eV": {"zero-point": -0.13, "spin–orbit": 0.0}, "dissociation_energy_of_TiCp(NH2)2⁺_into_these_in_ωB97M-V_eV": 6.17}, {"dissociative attachment": "e⁻ + TiCp(NH2)2 → Ti(NH2)2⁻ + Cp", "eV": {"ωB97M-V": 3.79, "PBE0-D3(BJ)": 3.82, "r²SCAN-D4": 3.82, "B2GP-PLYP-D3(BJ)": 4.05, "CCSD(T)": 3.97}, "agreement": "They agree on its sign, and span 0.26 eV (7% of ωB97M-V's).", "of_which_eV": {"zero-point": -0.25, "spin–orbit": 0.0}, "dissociation_energy_of_TiCp(NH2)2⁻_into_these_in_ωB97M-V_eV": 3.79}, {"dissociative attachment": "e⁻ + TiCp(NH2)2 → Ti(NH2)2 + Cp⁻", "eV": {"ωB97M-V": 2.43, "PBE0-D3(BJ)": 2.41, "r²SCAN-D4": 2.41, "B2GP-PLYP-D3(BJ)": 2.51, "CCSD(T)": 2.69}, "agreement": "They agree on its sign, and span 0.28 eV (12% of ωB97M-V's).", "of_which_eV": {"zero-point": -0.2, "spin–orbit": 0.0}, "dissociation_energy_of_TiCp(NH2)2⁻_into_these_in_ωB97M-V_eV": 2.44}, {"ion pair": "e⁻ + TiCp(NH2)2 → Ti(NH2)2⁺ + Cp⁻ + e⁻", "eV": {"ωB97M-V": 8.76, "PBE0-D3(BJ)": 8.75, "r²SCAN-D4": 8.77, "B2GP-PLYP-D3(BJ)": 8.85, "CCSD(T)": 9.08}, "agreement": "They agree on its sign, and span 0.33 eV (4% of ωB97M-V's).", "of_which_eV": {"zero-point": -0.16, "spin–orbit": 0.0}}]}, {"parts": [{"species": "TiCp(NH2)", "name": "amido(cyclopentadienyl)titanium", "spins": {"TiCp(NH2)": "triplet", "TiCp(NH2)⁺": "doublet", "TiCp(NH2)⁻": "doublet"}, "in_ωB97M-V_eV": {"adiabatic ionisation energy": 6.0, "adiabatic electron affinity": 0.0}}, {"species": "NH2", "name": "amino radical", "spins": {"NH2": "doublet", "NH2⁺": "triplet", "NH2⁻": "singlet"}, "in_ωB97M-V_eV": {"adiabatic ionisation energy": 11.11, "adiabatic electron affinity": 0.67}}], "thresholds": [{"bond dissociation energy at 0 K": "TiCp(NH2)2 → TiCp(NH2) + NH2", "eV": {"ωB97M-V": 3.86, "PBE0-D3(BJ)": 3.77, "r²SCAN-D4": 3.82, "B2GP-PLYP-D3(BJ)": 3.9, "CCSD(T)": 4.02}, "agreement": "They agree on its sign, and span 0.25 eV (6% of ωB97M-V's).", "of_which_eV": {"zero-point": -0.2, "spin–orbit": 0.0}}, {"dissociative ionisation": "e⁻ + TiCp(NH2)2 → TiCp(NH2)⁺ + NH2 + 2 e⁻", "eV": {"ωB97M-V": 9.86, "PBE0-D3(BJ)": 9.75, "r²SCAN-D4": 9.81, "B2GP-PLYP-D3(BJ)": 9.88, "CCSD(T)": 10.06}, "agreement": "They agree on its sign, and span 0.31 eV (3% of ωB97M-V's).", "of_which_eV": {"zero-point": -0.15, "spin–orbit": 0.0}, "dissociation_energy_of_TiCp(NH2)2⁺_into_these_in_ωB97M-V_eV": 3.5}, {"dissociative ionisation": "e⁻ + TiCp(NH2)2 → TiCp(NH2) + NH2⁺ + 2 e⁻", "eV": {"ωB97M-V": 14.96, "PBE0-D3(BJ)": 14.87, "r²SCAN-D4": 14.9, "B2GP-PLYP-D3(BJ)": 14.98, "CCSD(T)": 15.15}, "agreement": "They agree on its sign, and span 0.28 eV (2% of ωB97M-V's).", "of_which_eV": {"zero-point": -0.26, "spin–orbit": 0.0}, "dissociation_energy_of_TiCp(NH2)2⁺_into_these_in_ωB97M-V_eV": 8.6}, {"dissociative attachment": "e⁻ + TiCp(NH2)2 → TiCp(NH2)⁻ + NH2", "eV": {"ωB97M-V": 3.86, "PBE0-D3(BJ)": 3.78, "r²SCAN-D4": 3.77, "B2GP-PLYP-D3(BJ)": 4.01, "CCSD(T)": 4.01}, "agreement": "They agree on its sign, and span 0.24 eV (6% of ωB97M-V's).", "of_which_eV": {"zero-point": -0.21, "spin–orbit": 0.0}, "dissociation_energy_of_TiCp(NH2)2⁻_into_these_in_ωB97M-V_eV": 3.86}, {"dissociative attachment": "e⁻ + TiCp(NH2)2 → TiCp(NH2) + NH2⁻", "eV": {"ωB97M-V": 3.19, "PBE0-D3(BJ)": 3.23, "r²SCAN-D4": 3.29, "B2GP-PLYP-D3(BJ)": 3.25, "CCSD(T)": 3.3}, "agreement": "They agree on its sign, and span 0.11 eV (3% of ωB97M-V's).", "of_which_eV": {"zero-point": -0.21, "spin–orbit": 0.0}, "dissociation_energy_of_TiCp(NH2)2⁻_into_these_in_ωB97M-V_eV": 3.19}, {"ion pair": "e⁻ + TiCp(NH2)2 → TiCp(NH2)⁺ + NH2⁻ + e⁻", "eV": {"ωB97M-V": 9.19, "PBE0-D3(BJ)": 9.21, "r²SCAN-D4": 9.28, "B2GP-PLYP-D3(BJ)": 9.23, "CCSD(T)": 9.34}, "agreement": "They agree on its sign, and span 0.15 eV (2% of ωB97M-V's).", "of_which_eV": {"zero-point": -0.16, "spin–orbit": 0.0}}]}], "notes": ["In ωB97M-V the lowest dissociative ionisation here is e⁻ + TiCp(NH2)2 → TiCp(NH2)⁺ + NH2 + 2 e⁻, at 9.86 eV. It's the lowest in the other methods too.", "In ωB97M-V the lowest dissociative attachment here is e⁻ + TiCp(NH2)2 → Ti(NH2)2 + Cp⁻, at 2.43 eV. It's the lowest in the other methods too."]}, "structures": [{"species": "TiCp(NH2)2", "spin": "doublet", "⟨S²⟩_in_ωB97M-V": 0.75, "in_ωB97X-D3(BJ)": {"parts": [{"part": "Ti", "count": 1, "Hirshfeld_charge_e": 0.4, "Hirshfeld_spin": 0.94}, {"part": "Cp", "count": 1, "distances_Å": {"Ti–C": [2.351, 2.357, 2.36, 2.374, 2.375]}, "Hirshfeld_charge_e": -0.03, "Hirshfeld_spin": 0.06}, {"part": "NH2", "count": 2, "distances_Å": {"Ti–N": 1.923}, "Hirshfeld_charge_e": -0.19, "Hirshfeld_spin": 0.0}], "angles_degrees": {"Cp–Ti–N": [120, 123], "N–Ti–N": [117]}, "zero_point_energy_eV": 3.651, "atoms_Å": "Ti 0.000 0.000 0.000; C -1.497 1.667 -0.739; C -1.038 2.036 0.553; C -1.493 1.064 1.482; C -2.246 0.100 0.763; C -2.248 0.471 -0.605; H -1.305 2.206 -1.667; H -0.415 2.899 0.787; H -1.300 1.059 2.555; H -2.712 -0.790 1.186; H -2.713 -0.084 -1.419; N 1.754 0.776 0.140; H 2.057 1.719 0.339; H 2.579 0.202 -0.002; N -0.089 -1.867 -0.446; H 0.758 -2.406 -0.596; H -0.881 -2.481 -0.573"}}, {"species": "TiCp(NH2)2⁺", "spin": "singlet", "spins_relaxed": ["singlet", "triplet"], "starts_relaxed": {"by the learned potential": 34, "by DFT": 3}, "in_ωB97X-D3(BJ)": {"parts": [{"part": "Ti", "count": 1, "Hirshfeld_charge_e": 0.67}, {"part": "Cp", "count": 1, "distances_Å": {"Ti–C": [2.296, 2.296, 2.309, 2.322, 2.322]}, "Hirshfeld_charge_e": 0.34}, {"part": "NH2", "count": 2, "distances_Å": {"Ti–N": 1.849}, "Hirshfeld_charge_e": 0.0}], "angles_degrees": {"Cp–Ti–N": [120], "N–Ti–N": [117]}, "zero_point_energy_eV": 3.71, "atoms_Å": "Ti 0.000 0.000 0.000; C -1.295 1.714 -0.809; C -1.006 2.022 0.543; C -1.579 1.004 1.352; C -2.265 0.091 0.504; C -2.076 0.518 -0.833; H -0.977 2.286 -1.682; H -0.417 2.867 0.901; H -1.510 0.937 2.441; H -2.808 -0.797 0.828; H -2.455 0.020 -1.727; N 1.625 0.825 -0.311; H 1.894 1.800 -0.354; H 2.442 0.251 -0.521; N -0.092 -1.810 -0.366; H 0.766 -2.320 -0.575; H -0.876 -2.447 -0.445"}}, {"species": "TiCp(NH2)2⁻", "spin": "triplet", "⟨S²⟩_in_ωB97M-V": 2.0, "spins_relaxed": ["singlet", "triplet"], "electronic_energies_of_other_low_spins_over_this_one_eV": {"singlet": {"ωB97M-V": 0.17, "PBE0-D3(BJ)": 0.22, "r²SCAN-D4": 0.18, "B2GP-PLYP-D3(BJ)": 0.21, "note": "This is a mixture of spins (⟨S²⟩ is 0.77 in ωB97M-V), so the pure singlet's gap may differ much."}}, "starts_relaxed": {"by the learned potential": 60, "by DFT": 4}, "in_ωB97X-D3(BJ)": {"parts": [{"part": "Ti", "count": 1, "Hirshfeld_charge_e": 0.15, "Hirshfeld_spin": 1.67}, {"part": "Cp", "count": 1, "distances_Å": {"Ti–C": [2.377, 2.409, 2.417, 2.442, 2.445]}, "Hirshfeld_charge_e": -0.43, "Hirshfeld_spin": 0.23}, {"part": "NH2", "count": 2, "distances_Å": {"Ti–N": 2.036}, "Hirshfeld_charge_e": -0.37, "Hirshfeld_spin": 0.05}], "angles_degrees": {"Cp–Ti–N": [128, 130], "N–Ti–N": [102]}, "zero_point_energy_eV": 3.554, "atoms_Å": "Ti 0.000 0.000 0.000; C -1.602 1.676 -0.770; C -1.074 2.103 0.476; C -1.465 1.159 1.470; C -2.262 0.160 0.836; C -2.335 0.481 -0.543; H -1.466 2.172 -1.732; H -0.440 2.977 0.638; H -1.221 1.207 2.532; H -2.718 -0.705 1.320; H -2.821 -0.121 -1.313; N 1.947 0.541 0.247; H 2.340 1.474 0.209; H 2.675 -0.075 0.596; N 0.165 -1.932 -0.625; H 0.891 -2.282 -1.242; H -0.531 -2.665 -0.540"}}], "notes_on_the_results": {"doubts": ["ωB97M-V is 0.36 eV from CCSD(T) for e⁻ + TiCp(NH2)2 → Ti(NH2)2 + Cp⁺ + 2 e⁻ (and over 0.35 eV for 1 more threshold), so the main value is unsure.", "In the reference determinant of CCSD(T), Ti(NH2)2⁻ is a mixture of spins (⟨S²⟩ is 1.18, against 0.75 for a pure doublet), which makes CCSD(T) and B2GP-PLYP-D3(BJ) less sure.", "The methods disagree on the spin of TiCp(NH2)⁻: the quartet is lower in PBE0-D3(BJ) and r²SCAN-D4, by up to 0.16 eV. The relaxed TiCp(NH2)⁻ is taken as the doublet in every method.", "In ωB97M-V, TiCp(NH2)⁻ is a mixture of spins (⟨S²⟩ is 1.43, against 0.75 for a pure doublet), and no energy is corrected for that."]}, "run_times": ["ωB97X-D3(BJ) relaxations of a neutral species, with its vibrations, and its single points in four functionals and with spin–orbit coupling, and its ions at that structure, its Hartree–Fock orbitals and its dipole in small fields, in PySCF, 2 runs (14 to 17 atoms): 1,742 to 1,748 s each on 8 vCPUs (AMD EPYC, Intel Xeon).", "CCSD(T) in a quadruple-zeta basis, in PySCF, 5 runs (17 atoms): 2,541 to 15,312 s each on 32 vCPUs (AMD EPYC, Intel Xeon).", "search over the ions' shapes, conformers and spins, with the learned potential OrbMol-v2, 5 runs (3 to 17 atoms): 16 to 104 s each on 4 vCPUs (AMD EPYC, Intel Xeon).", "ωB97X-D3(BJ) relaxations of a cation, with its vibrations, and its single points in four functionals and with spin–orbit coupling, in PySCF, 2 runs (14 to 17 atoms): 711 to 1,293 s each on 8 vCPUs (AMD EPYC).", "ωB97X-D3(BJ) relaxations of an anion, with its vibrations, and its single points in four functionals and with spin–orbit coupling, in PySCF, 2 runs (14 to 17 atoms): 1,706 to 2,031 s each on 8 vCPUs (AMD EPYC).", "search over shapes, conformers and spins, with the learned potential OrbMol-v2, 2 runs (7 to 14 atoms): 27 to 80 s each on 4 vCPUs (AMD EPYC, Intel Xeon).", "ωB97X-D3(BJ) relaxations of a neutral species, with its vibrations, and its single points in four functionals and with spin–orbit coupling, and its ions at that structure, its Hartree–Fock orbitals and its dipole in small fields, in PySCF, 3 runs (3 to 10 atoms): 36 to 791 s each on 4 vCPUs (AMD EPYC).", "CCSD(T) in a quadruple-zeta basis, in PySCF, 6 runs (7 to 10 atoms): 145 to 970 s each on 8 vCPUs (AMD EPYC, Intel Xeon).", "ωB97X-D3(BJ) relaxations of a cation, with its vibrations, and its single points in four functionals and with spin–orbit coupling, in PySCF, 3 runs (3 to 10 atoms): 22 to 601 s each on 4 vCPUs (AMD EPYC).", "ωB97X-D3(BJ) relaxations of an anion, with its vibrations, and its single points in four functionals and with spin–orbit coupling, in PySCF, 3 runs (3 to 10 atoms): 26 to 673 s each on 4 vCPUs (AMD EPYC).", "CCSD(T) in a quadruple-zeta basis, in PySCF, 5 runs (14 atoms): 4,245 to 6,629 s each on 16 vCPUs (AMD EPYC, Intel Xeon).", "CCSD(T) in a quadruple-zeta basis, in PySCF, 3 runs (3 atoms): 9 to 10 s each on 4 vCPUs (AMD EPYC)."]}